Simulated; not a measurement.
{"title": "Selective deposition: binding and first reactions of aniline on bare β-Mo₂N(001)", "notation": "A star marks what is bound to the surface.", "series": [{"series": "Selective deposition: aniline on each surface", "what_changes": "the surface"}, {"series": "Selective deposition: each inhibitor on bare β-Mo₂N(001)", "what_changes": "the inhibitor"}], "method": {"slab": "The slab was cut from the bulk crystal, with 4 atomic layers. The lowest 2 are held at the bulk's places. The best arrangements from annealing with the learned potential PET-MAD-S were at most 0.01 eV lower in DFT. For this record DFT relaxed all but the 48 held atoms of the slab's 96 (Mo₆₄N₃₂), in a periodic cell of 12.01 by 12.01 Å at 90° (1.44 nm²) that is 27.5 Å high.", "dft": "Plane-wave PAW DFT, with a cutoff of 510 eV (around which the plane waves fade out), a 3×3 mesh of k-points centred on Γ, Gaussian smearing of 0.2 eV and a dipole correction. Each gas is one molecule in a box, at the same cutoff. Structures were converged on r²SCAN+rVV10's own forces, to 0.03 eV/Å unless a doubt says otherwise, by our optimiser, in which a learned potential only chooses the next point. Each energy is then a single point with a search for lower electronic states, magnetic ones included. The values in optB88-vdW, rev-vdW-DF2 and RPBE are such single points on r²SCAN+rVV10's structures, and not those methods' own minima or saddles. RPBE has no dispersion term, so can put a state that dispersion binds, as it does a large adsorbed molecule, far too high.", "search_for_poses": "Poses of the whole molecule were proposed by the learned potential PET-MAD-S 1.6.0 and another learned potential, from 240 starts and by brief heating. DFT relaxed 6 of the lowest. The bound state is the lowest that stayed whole, of those and of the reactions' own starts, and a lower one may exist.", "search_for_reactions": "The sorts of reaction were chosen by rule, from the molecule's groups and the face's sites. Each was searched with the potential PET-MAD (PET-MAD-S 1.6, learned from r²SCAN without spin), with D3(BJ) added, from many docked starts at a few sites of each kind and from the lowest poses, by climbing from half-made bonds and by driving them. DFT followed the likeliest paths of the likeliest sorts, going by their tops and by how firmly their products are held. A product is its own path's, and a lower one may lie at another site. A saddle has a negative curvature in DFT, and was followed down on both sides. No barrier was searched for between the gas, the bound state and a path's own start. A lower path, or another reaction altogether, may exist.", "warnings": "The optimiser's points go through the program's interface for dynamics, which can warn of a trajectory's energy whenever the search jumps to an unrelated structure. A real change of electronic state at a given structure shows against its single point, and is then listed as a doubt.", "states": "All of these are r²SCAN+rVV10's, unless a key names another method. An atom's number is its place in the cell, and a bonded neighbour is any atom within about 1.3 times the sum of the covalent radii, which at a saddle can be a mere contact. Energies count from the surface before the step, with any arriving gas far away. An imaginary wavenumber is from DFT's curvature along a direction that the optimiser's model gave, so its size is a lower limit. Atoms' moments are Hirshfeld's. Where a molecule has no bound empty level, its LUMO is a state of its box. A d band's centre is taken from 10 eV below the Fermi level to 5 eV above. The dipole is the whole cell's, and is positive where its positive end is on top. Lists of vibrations hold the other atoms still, and so can give a smaller imaginary one. Positions are those of the molecule and the atoms that hold it, with the vacuum along +z."}, "known_errors": ["This method's transition states missed our check against measurements: r²SCAN+rVV10 put 18 of 19, mostly of small molecules on silicon and metals, lower against the gas than experiments do, and was off by 0.38 eV on average (76% of their mean size, or 3.7 decades in a rate at 250 °C), and rev-vdW-DF2 by 0.30 eV (59%). A second check judged r²SCAN+rVV10's mean errors by pass marks that we fixed beforehand. Its measurements are mostly of small molecules, and its desorptions mostly of weakly bound ones, near 200 K. The 55 free-energy barriers to desorption from metals were 22% off, mostly too high, which passes, but is no better than guessing one value for all (rev-vdW-DF2 was 30% off, mostly too low, and misses). Without Au and Ag r²SCAN+rVV10's error is 32%, which would miss. The 31 on bare oxides and graphite were 18% off, which passes (rev-vdW-DF2 was 29% off, and misses). The 20 prefactors of desorption were 1.5 decades off, mostly too high, which only just passes, but is no better than guessing one value for all. The 16 free-energy barriers to a first reaction on metals were 26% off, mostly too low, which misses (rev-vdW-DF2 was 26% off, mostly too low, and misses). The 14 free-energy barriers to a layer's decomposition on metals were 51% off, mostly too high, which misses, and is no better than guessing one value for all (rev-vdW-DF2 was 50% off, and misses). The worst was four times too high, in a perfect layer that left its fragments no free site, and 3 more layers gave no value. The 10 chances that a precursor reacts at a collision were 4.2 decades off, too high in 8, which misses, and is no better than guessing one value for all (rev-vdW-DF2 was 4.0 decades off, too high in 8, and misses). About half of those references are our estimates from the dose that saturates a face, whereas the calculation is for its best site. The 12 chances that H₂ or CH₄ reacts at a collision with a metal were 1.6 decades off, too high in 12, which passes (rev-vdW-DF2 was 1.0 decades off, too high in 10, and passes). The 43 full layers' densities were 27% off, which misses. On metals the outcome was right for 42 of 43 molecules that react on heating, and 18 of 27 that leave whole, which misses. Another 5 of its slowest cases hadn't ended. No rate was checked for a precursor of Mo, Ru or Hf, on a native oxide, or for any precursor on a layer.", "In r²SCAN+rVV10, 39 bound states moved by 0.02 eV on average (1% of the binding), and by 0.2 eV at most. The tops of 34 fastest reactions moved by 0.11 eV (11% of the barrier): four were lower by 0.1 to 0.5 eV, and three were higher, the worst by 0.8 and 1.2 eV. Once a slower reaction's top fell by 0.5 eV, which made it the fastest. Both searches share their potentials and their rules for sites, so they can miss the same path.", "Outside the rates, energies are electronic ones, extrapolated to no smearing, with no zero-point, thermal or entropy terms and no spin–orbit coupling. They hold for this slab and coverage, and the slab's size wasn't varied for this case.", "The face is one ideal slab, without steps, defects or impurities other than any that its description names, and it carries one such molecule in each cell.", "These are calculated steps on ideal slabs, and no forecast of whether or where a film grows, even where the methods agree. A rule that we built on such steps called 22 of 50 published cases of selective deposition rightly (44%), where always saying “no selectivity” gets 25.", "The Mo₂N(001) slab isn't in its lowest form. The values here count from the slab as it was prepared, unless they say otherwise."], "doubts": ["Some of these results are doubtful; see the notes after them."], "binding": {"value": {"quantity": "adsorption energy, which is negative where it binds. With its sign turned it's the barrier to desorption, if none lies in the way of adsorption", "eV": {"r²SCAN+rVV10": -2.68, "optB88-vdW": -2.31, "rev-vdW-DF2": -2.35, "RPBE": -0.53}, "agreement": "The slab's 3 methods with dispersion agree on the sign, and span 0.37 eV, or 14% of r²SCAN+rVV10's value. RPBE, without dispersion, has the same sign as r²SCAN+rVV10."}, "relaxed_poses_above_the_lowest_in_r²SCAN+rVV10_eV": "0.00, 0.03, 0.05, 0.06, 0.09, 0.41. These are the relaxations' own energies, before any search for a lower magnetic state.", "held_by": "5 bonds between its C and the face's Mo", "shortest_distances_Å": {"its C to the face's Mo": 2.24}, "its_most_stretched_bond": "C–C, by 8%", "states": {"the surface alone": {"bonded_neighbours_Å": {"Mo73": "N82 2.16, N85 2.16, Mo66 2.69, Mo65 2.69", "Mo78": "N82 2.16, N83 2.16, Mo67 2.69, Mo70 2.70"}, "bader_charges_e": {"Mo73": 0.62, "Mo78": 0.62}, "moments_muB": {"cell": 0.0, "Mo73": 0.02, "Mo78": 0.02}, "work_function_eV": 3.78, "d_band_centres_from_the_fermi_level_eV": {"Mo73": -0.56, "Mo78": -0.56}, "cell's_moment_by_method_muB": {"r²SCAN+rVV10": 0.0, "rev-vdW-DF2": 0.0, "optB88-vdW": 0.0, "RPBE": 0.0}, "dipole_e_Å": 0.29}, "the free molecule": {"bonded_neighbours_Å": {"N97": "H104 1.01, H105 1.01, C98 1.39", "C100": "H107 1.08, C99 1.39, C101 1.39", "C103": "H110 1.08, C102 1.39, C98 1.40"}, "bader_charges_e": {"N97": -1.15, "C100": -0.01, "C103": -0.02}, "homo_lumo_gap_eV": {"r²SCAN+rVV10": 4.29}}, "the bound molecule": {"bonded_neighbours_Å": {"Mo73": "N82 2.07, N85 2.23, C103 2.27, Mo65 2.71, Mo66 2.71", "Mo78": "N82 2.07, N83 2.24, C100 2.24, Mo70 2.71, Mo67 2.73", "N97": "H105 1.01, H104 1.01, C98 1.38", "C100": "H107 1.09, C101 1.46, C99 1.49, Mo78 2.24", "C103": "H110 1.09, C98 1.46, C102 1.48, Mo73 2.27"}, "bader_charges_e": {"Mo73": 0.9, "Mo78": 0.9, "N97": -1.15, "C100": -0.18, "C103": -0.19, "sum over the atoms from the gas": -0.84}, "moments_muB": {"cell": 0.39, "Mo73": -0.02, "Mo78": -0.03, "N97": 0.0, "C100": 0.0, "C103": 0.0}, "work_function_eV": 3.61, "dipole_e_Å": 0.42}}, "vibrations": {"method": "r²SCAN+rVV10, harmonic, with imaginary wavenumbers written as negative", "moving_atoms": "C6H7N", "zero_point_energy_less_the_reactants_eV": -0.06, "wavenumbers_per_cm": [3588, 3476, 3149, 3127, 3106, 3077, 3065, 1636, 1492, 1441, 1408, 1375, 1311, 1295, 1232, 1151, 1110, 1076, 992, 950, 906, 860, 828, 788, 765, 723, 704, 640, 619, 581, 551, 519, 489, 420, 374, 339, 303, 266, 159, 134, 123, 75]}, "positions_Å": "Mo65 3.00 0.01 10.31; Mo66 6.01 3.01 10.31; Mo67 3.02 6.02 10.29; Mo70 0.01 3.00 10.31; Mo73 4.48 1.54 11.99; Mo78 1.55 4.47 11.99; N82 3.00 2.99 11.90; N83 -0.02 6.02 12.36; N85 6.03 -0.02 12.36; Mo91 4.54 4.57 12.11; Mo94 1.44 1.46 12.11; N97 2.61 0.34 15.07; C98 2.78 1.57 14.46; C99 1.68 2.44 14.29; C100 1.89 3.91 14.14; C101 3.28 4.37 14.26; C102 4.36 3.47 14.25; C103 4.14 2.01 14.19; H104 3.29 -0.36 14.81; H105 1.66 -0.02 15.06; H106 0.75 2.14 14.77; H107 1.17 4.52 14.68; H108 3.44 5.37 14.64; H109 5.31 3.81 14.67; H110 4.89 1.42 14.71"}, "notes_on_the_binding": ["In optB88-vdW the atoms' moments differ much from r²SCAN+rVV10's in the surface alone and the bound molecule.", "In rev-vdW-DF2 the atoms' moments differ much from r²SCAN+rVV10's in the surface alone and the bound molecule.", "In RPBE the atoms' moments differ much from r²SCAN+rVV10's in the surface alone and the bound molecule."], "reactions": [{"sort": "scission of one of its C–H bonds on the face's metal atoms", "equation": "aniline → C₆H₆N* + H*, by C–H scission, on the face's metal atoms", "reacting_bonds": {"where_the_path's_search_began": "at a C bonded to two C and one H, with the molecule's H brought to a Mo atom bonded to three N, and its C to a Mo atom bonded to two N", "bonds_to_break": ["C103–H110"], "pairs_that_the_search_drew_together": ["H110–Mo91", "C103–Mo74"]}, "outcome": "Two saddles were found on the path.", "values": [{"quantity": "barrier, from the bound molecule to the highest saddle", "eV": {"r²SCAN+rVV10": 0.51, "optB88-vdW": 0.53, "rev-vdW-DF2": 0.45, "RPBE": 0.66}, "agreement": "The slab's 3 methods with dispersion span 0.08 eV, or 16% of r²SCAN+rVV10's value."}, {"quantity": "energy of the highest saddle, from the reactants apart", "eV": {"r²SCAN+rVV10": -2.17, "optB88-vdW": -1.78, "rev-vdW-DF2": -1.9, "RPBE": 0.12}, "agreement": "The slab's 3 methods with dispersion agree on the sign, and span 0.39 eV, or 18% of r²SCAN+rVV10's value. RPBE, without dispersion, has the opposite sign to r²SCAN+rVV10."}, {"quantity": "reaction energy with all the products on the surface, from the reactants apart", "eV": {"r²SCAN+rVV10": -2.66, "optB88-vdW": -2.22, "rev-vdW-DF2": -2.32, "RPBE": -0.28}, "agreement": "The slab's 3 methods with dispersion agree on the sign, and span 0.44 eV, or 17% of r²SCAN+rVV10's value. RPBE, without dispersion, has the same sign as r²SCAN+rVV10."}], "notes": ["Where two minima follow each other on the path, the saddle between them wasn't located. They can differ in conformation or in bonding.", "In optB88-vdW the atoms' moments differ much from r²SCAN+rVV10's in the surface before the step, the path's start, saddle 1, intermediate 1, saddle 2, intermediate 2 and the path's end.", "In rev-vdW-DF2 the atoms' moments differ much from r²SCAN+rVV10's in the surface before the step, the path's start, saddle 1, intermediate 1, saddle 2, intermediate 2 and the path's end.", "In RPBE the atoms' moments differ much from r²SCAN+rVV10's in the surface before the step, the path's start, saddle 1, intermediate 1, saddle 2, intermediate 2 and the path's end."], "states": [{"state": "the path's start", "is": "a minimum", "energy_eV": -2.61, "lengths_Å": {"C103–H110": 1.13, "H110–Mo91": 2.16, "C103–Mo74": 2.34}, "bonded_neighbours_Å": {"Mo74": "N86 2.17, N87 2.21, C102 2.27, C103 2.34, Mo66 2.76, Mo71 2.85", "Mo91": "N58 2.03, N82 2.18, N87 2.20, H110 2.16, C103 2.47", "C103": "H110 1.13, C102 1.45, C98 1.46, Mo74 2.34, Mo91 2.47", "H110": "C103 1.13, Mo91 2.16"}, "bader_charges_e": {"Mo74": 0.86, "Mo91": 0.98, "C103": -0.25, "H110": -0.05, "sum over the atoms from the gas": -0.76}, "moments_muB": {"cell": -2.67, "Mo74": 0.03, "Mo91": 0.01, "C103": 0.0, "H110": 0.0}, "work_function_eV": 3.38, "dipole_e_Å": 0.59, "other_bonds_since_the_reactants": "Mo73–N97, Mo74–C102, Mo90–C98, Mo90–C99 and Mo91–C103 formed"}, {"state": "saddle 1", "is": "a saddle", "energy_eV": -2.17, "lengths_Å": {"C103–H110": 1.64, "H110–Mo91": 1.8, "C103–Mo74": 2.31}, "imaginary_wavenumber_per_cm": 866, "bonded_neighbours_Å": {"Mo74": "N86 2.17, N87 2.22, C102 2.31, C103 2.31, Mo66 2.74, Mo71 2.80", "Mo91": "H110 1.80, N58 2.15, N87 2.18, N82 2.21, C103 2.21", "C103": "C102 1.44, C98 1.46, Mo91 2.21, Mo74 2.31", "H110": "Mo91 1.80"}, "bader_charges_e": {"Mo74": 0.85, "Mo91": 1.08, "C103": -0.32, "H110": -0.21, "sum over the atoms from the gas": -0.98}, "moments_muB": {"cell": -2.7, "Mo74": 0.02, "Mo91": -0.01, "C103": 0.0, "H110": 0.0}, "work_function_eV": 3.46, "dipole_e_Å": 0.53, "other_bonds_since_the_reactants": "Mo73–N97, Mo74–C102, Mo90–C98 and Mo90–C99 formed"}, {"state": "intermediate 1", "is": "a minimum", "energy_eV": -2.63, "lengths_Å": {"C103–H110": 3.29, "H110–Mo91": 1.93, "C103–Mo74": 2.36}, "bonded_neighbours_Å": {"Mo74": "N86 2.16, N87 2.24, C102 2.34, C103 2.36, Mo66 2.74, Mo71 2.81", "Mo91": "H110 1.93, N58 2.10, N87 2.12, N82 2.33, C103 2.23", "C103": "C102 1.44, C98 1.46, Mo91 2.23, Mo74 2.36", "H110": "Mo91 1.93, Mo78 2.01"}, "bader_charges_e": {"Mo74": 0.82, "Mo91": 1.2, "C103": -0.41, "H110": -0.45, "sum over the atoms from the gas": -1.33}, "moments_muB": {"cell": -2.89, "Mo74": 0.03, "Mo91": -0.01, "C103": 0.0, "H110": 0.0}, "work_function_eV": 3.53, "dipole_e_Å": 0.47, "other_bonds_since_the_reactants": "Mo73–N97, Mo74–C102, Mo78–H110, Mo90–C98, Mo90–C99 and Mo91–C103 formed"}, {"state": "saddle 2", "is": "a saddle", "energy_eV": -2.61, "lengths_Å": {"C103–H110": 3.51, "H110–Mo91": 1.97, "C103–Mo74": 2.37}, "imaginary_wavenumber_per_cm": 272, "bonded_neighbours_Å": {"Mo74": "N86 2.16, N87 2.23, C102 2.34, C103 2.37, Mo66 2.74, Mo71 2.81", "Mo91": "H110 1.97, N58 2.10, N87 2.12, N82 2.31, C103 2.23", "C103": "C102 1.44, C98 1.46, Mo91 2.23, Mo74 2.37", "H110": "Mo91 1.97, Mo78 2.01"}, "bader_charges_e": {"Mo74": 0.83, "Mo91": 1.18, "C103": -0.41, "H110": -0.45, "sum over the atoms from the gas": -1.34}, "moments_muB": {"cell": -2.44, "Mo74": 0.03, "Mo91": -0.02, "C103": 0.0, "H110": 0.0}, "work_function_eV": 3.52, "dipole_e_Å": 0.49, "other_bonds_since_the_reactants": "Mo73–N97, Mo74–C102, Mo78–H110, Mo90–C98 and Mo90–C99 formed"}, {"state": "intermediate 2", "is": "a minimum", "energy_eV": -2.74, "lengths_Å": {"C103–H110": 3.95, "H110–Mo91": 2.21, "C103–Mo74": 2.38}, "bonded_neighbours_Å": {"Mo74": "N87 2.17, N86 2.19, C102 2.33, C103 2.38, Mo66 2.73, Mo71 2.82", "Mo91": "N58 2.09, N82 2.19, N87 2.21, C103 2.21", "C103": "C102 1.44, C98 1.46, Mo91 2.21, Mo74 2.38", "H110": "Mo67 2.06, Mo78 2.11, Mo96 2.11"}, "bader_charges_e": {"Mo74": 0.85, "Mo91": 1.17, "C103": -0.42, "H110": -0.49, "sum over the atoms from the gas": -1.39}, "moments_muB": {"cell": -2.38, "Mo74": 0.03, "Mo91": -0.01, "C103": 0.0, "H110": 0.0}, "work_function_eV": 3.51, "dipole_e_Å": 0.5, "other_bonds_since_the_reactants": "Mo67–H110, Mo73–N97, Mo74–C102, Mo78–H110, Mo90–C98, Mo90–C99, Mo91–C103 and Mo96–H110 formed"}, {"state": "the path's end", "is": "a minimum", "energy_eV": -2.66, "lengths_Å": {"C103–H110": 3.19, "H110–Mo91": 1.92, "C103–Mo74": 2.34}, "bonded_neighbours_Å": {"Mo74": "N86 2.15, N87 2.21, C103 2.34, C102 2.36, Mo66 2.75, Mo71 2.81", "Mo91": "H110 1.92, N87 2.06, N58 2.12, N82 2.42, C103 2.22", "C103": "C102 1.44, C98 1.46, Mo91 2.22, Mo74 2.34", "H110": "Mo91 1.92, Mo75 1.97"}, "bader_charges_e": {"Mo74": 0.83, "Mo91": 1.2, "C103": -0.41, "H110": -0.44, "sum over the atoms from the gas": -1.32}, "moments_muB": {"cell": -2.63, "Mo74": 0.02, "Mo91": -0.02, "C103": 0.0, "H110": 0.0}, "work_function_eV": 3.53, "dipole_e_Å": 0.48, "other_bonds_since_the_reactants": "Mo73–N97, Mo74–C102, Mo75–H110, Mo90–C98, Mo90–C99 and Mo91–C103 formed"}], "vibrations_at_its_top": {"method": "r²SCAN+rVV10, harmonic, with imaginary wavenumbers written as negative", "moving_atoms": "C6H7N", "zero_point_energy_less_the_reactants_eV": -0.16, "wavenumbers_per_cm": [3540, 3431, 3167, 3148, 3133, 3127, 1645, 1585, 1566, 1451, 1405, 1381, 1348, 1226, 1166, 1147, 1109, 1027, 1021, 979, 955, 933, 798, 777, 768, 715, 704, 666, 624, 590, 531, 509, 496, 410, 368, 304, 240, 211, 193, 141, 127, -859]}, "positions_Å": {"saddle 1": "N58 4.49 4.51 10.04; Mo66 6.01 2.99 10.26; Mo71 9.05 6.05 10.29; Mo73 4.50 1.50 11.96; Mo74 7.49 4.49 12.01; N82 2.97 2.99 12.30; N86 9.06 3.00 12.22; N87 6.02 6.12 12.24; Mo90 7.39 1.57 12.15; Mo91 4.64 4.43 12.19; N97 4.82 1.67 14.11; C98 6.12 2.30 13.99; C99 7.27 1.67 14.54; C100 8.29 2.50 15.12; C101 8.20 3.85 15.05; C102 7.15 4.49 14.30; C103 6.10 3.72 13.69; H104 4.14 2.30 14.54; H105 4.86 0.80 14.62; H106 7.18 0.64 14.88; H107 9.12 2.02 15.63; H108 8.94 4.48 15.53; H109 6.98 5.55 14.46; H110 4.68 4.48 13.98", "the path's end": "N58 4.49 4.50 10.15; Mo66 6.00 2.98 10.25; Mo71 9.05 6.06 10.29; Mo73 4.48 1.54 11.93; Mo74 7.51 4.46 12.01; Mo75 4.43 7.42 12.02; N82 3.00 3.02 12.18; N86 9.06 2.99 12.20; N87 6.17 6.20 12.33; Mo90 7.36 1.57 12.13; Mo91 4.74 4.71 12.23; N97 4.78 1.76 14.08; C98 6.09 2.37 14.00; C99 7.21 1.68 14.53; C100 8.28 2.45 15.10; C101 8.25 3.81 15.05; C102 7.21 4.50 14.34; C103 6.09 3.81 13.76; H104 4.11 2.41 14.48; H105 4.79 0.89 14.60; H106 7.09 0.65 14.84; H107 9.10 1.92 15.57; H108 9.03 4.39 15.52; H109 7.14 5.57 14.49; H110 3.85 6.03 13.29"}}, {"sort": "scission of its N–H bond on the face's metal atoms", "equation": "aniline → NHPh* + H*, by N–H scission, on the face's metal atoms", "reacting_bonds": {"where_the_path's_search_began": "with the molecule's H brought to a Mo atom bonded to two N, and its N to a Mo atom bonded to three N", "bonds_to_break": ["N97–H104"], "pairs_that_the_search_drew_together": ["H104–Mo80", "N97–Mo94"]}, "outcome": "One saddle was found on the path. The product has a lower form, which a learned potential found and DFT relaxed, and the way to it wasn't calculated. The reaction energy is that form's.", "values": [{"quantity": "barrier, from the bound molecule to the highest saddle", "eV": {"r²SCAN+rVV10": 0.92, "optB88-vdW": 0.97, "rev-vdW-DF2": 0.87, "RPBE": 1.2}, "agreement": "The slab's 3 methods with dispersion span 0.10 eV, or 11% of r²SCAN+rVV10's value."}, {"quantity": "energy of the highest saddle, from the reactants apart", "eV": {"r²SCAN+rVV10": -1.76, "optB88-vdW": -1.33, "rev-vdW-DF2": -1.48, "RPBE": 0.67}, "agreement": "The slab's 3 methods with dispersion agree on the sign, and span 0.43 eV, or 24% of r²SCAN+rVV10's value. RPBE, without dispersion, has the opposite sign to r²SCAN+rVV10."}, {"quantity": "reaction energy with all the products on the surface, from the reactants apart", "eV": {"r²SCAN+rVV10": -2.84, "optB88-vdW": -2.41, "rev-vdW-DF2": -2.49, "RPBE": -0.46}, "agreement": "The slab's 3 methods with dispersion agree on the sign, and span 0.43 eV, or 15% of r²SCAN+rVV10's value. RPBE, without dispersion, has the same sign as r²SCAN+rVV10."}], "notes": ["In optB88-vdW the atoms' moments differ much from r²SCAN+rVV10's in the surface before the step, the path's start, the saddle, the path's end and the settled product.", "In rev-vdW-DF2 the atoms' moments differ much from r²SCAN+rVV10's in the surface before the step, the path's start, the saddle, the path's end and the settled product.", "In RPBE the atoms' moments differ much from r²SCAN+rVV10's in the surface before the step, the path's start, the saddle, the path's end and the settled product."], "states": [{"state": "the saddle", "is": "a saddle", "energy_eV": -1.76, "lengths_Å": {"N97–H104": 1.42, "H104–Mo80": 2.2, "N97–Mo94": 2.25}, "imaginary_wavenumber_per_cm": 1417, "bonded_neighbours_Å": {"Mo80": "N84 2.17, N81 2.24, Mo65 2.69, Mo72 2.75", "Mo94": "N57 2.07, N81 2.15, N97 2.25, N82 2.28, C98 2.34, C99 2.43", "N97": "H105 1.02, C98 1.39, Mo94 2.25", "H104": "Mo89 2.10"}, "bader_charges_e": {"Mo80": 0.66, "Mo94": 1.14, "N97": -1.2, "H104": 0.04, "sum over the atoms from the gas": -1.2}, "moments_muB": {"cell": 2.66, "Mo80": -0.04, "Mo94": -0.02, "N97": 0.0, "H104": 0.0}, "work_function_eV": 3.53, "dipole_e_Å": 0.49, "other_bonds_since_the_reactants": "Mo73–C103, Mo78–C100, Mo89–H104, Mo91–C101, Mo91–C102, Mo94–C98 and Mo94–C99 formed"}, {"state": "the settled product", "bonded_neighbours_Å": {"Mo80": "N84 2.14, N81 2.20, H104 2.15, Mo72 2.71", "Mo94": "N81 2.06, N57 2.08, N97 2.17, N82 2.39, H104 2.12", "N97": "H105 1.02, C98 1.34, Mo94 2.17", "H104": "Mo65 2.04, Mo89 2.05, Mo94 2.12, Mo80 2.15"}, "bader_charges_e": {"Mo80": 0.68, "Mo94": 1.16, "N97": -1.23, "H104": -0.45}, "moments_muB": {"cell": 2.58, "Mo80": -0.08, "Mo94": -0.01, "N97": 0.0, "H104": 0.0}, "work_function_eV": 3.57, "dipole_e_Å": 0.45}]}], "other_sorts_that_were_searched": [{"sort": "scission of its N–H bond at the face's N", "equation": "aniline → NHPh* + H*, by N–H scission, with the H going to the face's N", "outcome": "The potential ranked it behind those above, so DFT didn't follow it."}, {"sort": "scission of one of its C–H bonds at the face's N", "equation": "aniline → C₆H₆N* + H*, by C–H scission, with the H going to the face's N", "outcome": "The potential ranked it behind those above, so DFT didn't follow it."}], "rates": {"about": "Rates are by transition-state theory, from each named method's energies on r²SCAN+rVV10's structures, with a value for each temperature. The spread is the range of the methods' logarithms. rev-vdW-DF2 and optB88-vdW are close kin, so their agreement shows little. Gases are ideal, with their translation, rigid rotation, symmetry number and spin. Calculated vibrations are r²SCAN+rVV10's harmonic ones, of the whole molecule and of the surface's light atoms that it engages. A small imaginary one counts as real, and any under 50 cm⁻¹ is raised to that. Estimated vibrations come from a rule of ours, which turns a gas's rigid motions into soft vibrations and is fitted to calculated ones, so their prefactors are only typical ones. On 919 calculated states, most of them outside that fit, it misses the free energy's thermal part by 12% on average (about 13-fold in a rate at 280 °C), and by far more with bulky ligands, so it's shifted to match a like calculated state where there is one. Every site is taken to cover 0.2 nm², to match the calculated one, to ignore its neighbours and to trap each molecule that strikes it while it's empty. Desorption follows from that by detailed balance. “At once” marks a constant over kT/h, about 10¹³ s⁻¹, where this theory fails and no spread is given. A reaction's rate is how fast an unreacted site is converted for good, if that were its only reaction. A product can fall back until its by-product leaves, or until a further step uses it up, which is assumed to take a second. Only the time that a site spends unreacted is counted, so a rate can exceed that step's. An H atom that splits off an arriving molecule on a metal is assumed not to return. The rate includes the wait for a molecule, so it can't exceed the collisions, and methods that all reach that limit may still differ on the barrier. Tunnelling, other conformers and a weakly bound molecule's free gliding are left out, so the spread isn't the whole error. These are single steps on an ideal face, and not rates of growth.", "celsius": [150, 250, 350, 450], "gas_pressure_Pa": 10, "log10_collisions_with_a_site_per_second": [4.4, 4.4, 4.3, 4.3], "the_whole_molecule": {"vibrations": "calculated", "entropy_of_adsorption_J_per_mol_K_at_250_C_and_1_bar": -204, "desorption": {"log10_prefactor_per_second_at_250_C": 18.8, "arrhenius_activation_energy_eV_at_250_C": {"r²SCAN+rVV10": 2.68, "rev-vdW-DF2": 2.35, "optB88-vdW": 2.3}, "log10_rate_constant_per_second": {"r²SCAN+rVV10": [-13.2, -7.0, -2.9, 0.1], "rev-vdW-DF2": [-9.2, -3.8, -0.2, 2.4], "optB88-vdW": [-8.7, -3.4, 0.1, 2.7], "spread": [4.5, 3.6, 3.0, 2.6]}}, "log10_share_of_sites_taken_if_it_did_not_react": {"r²SCAN+rVV10": [0.0, 0.0, 0.0, 0.0], "rev-vdW-DF2": [0.0, 0.0, 0.0, 0.0], "optB88-vdW": [0.0, 0.0, 0.0, 0.0], "spread": [0.0, 0.0, 0.0, 0.0]}}, "reactions": [{"equation": "aniline → C₆H₆N* + H*, by C–H scission, on the face's metal atoms", "note": "By r²SCAN+rVV10 at 150 °C its H could return within a second, so its rate holds only if that H is carried off.", "vibrations": "calculated", "over_its_transition_state_from_the_bound_molecule": {"log10_prefactor_per_second_at_250_C": 12.5, "arrhenius_activation_energy_eV_at_250_C": {"r²SCAN+rVV10": 0.43, "rev-vdW-DF2": 0.36, "optB88-vdW": 0.44}, "log10_rate_constant_per_second": {"r²SCAN+rVV10": [7.4, 8.4, 9.0, 9.5], "rev-vdW-DF2": [8.2, 9.0, 9.6, 10.0], "optB88-vdW": [7.3, 8.3, 8.9, 9.4], "spread": [0.9, 0.7, 0.7, 0.6]}}, "log10_reverse_rate_constant_per_second": {"r²SCAN+rVV10": [7.1, 8.3, 9.0, 9.6], "rev-vdW-DF2": [8.0, 9.0, 9.6, 10.1], "optB88-vdW": [7.7, 8.7, 9.4, 9.9], "spread": [0.9, 0.7, 0.6, 0.5]}, "log10_chance_that_a_colliding_molecule_reacts_before_it_leaves": {"r²SCAN+rVV10": [0.0, 0.0, 0.0, 0.0], "rev-vdW-DF2": [0.0, 0.0, 0.0, 0.0], "optB88-vdW": [0.0, 0.0, 0.0, 0.0], "spread": [0.0, 0.0, 0.0, 0.0]}, "log10_rate_per_site_per_second_if_it_were_the_only_reaction": {"r²SCAN+rVV10": [4.4, 4.4, 4.3, 4.3], "rev-vdW-DF2": [4.4, 4.4, 4.3, 4.3], "optB88-vdW": [4.4, 4.4, 4.3, 4.3], "spread": [0.0, 0.0, 0.0, 0.0]}}, {"equation": "aniline → NHPh* + H*, by N–H scission, on the face's metal atoms", "note": "By r²SCAN+rVV10 at 250 °C its H could return within a second, so its rate holds only if that H is carried off.", "vibrations": "calculated and estimated", "over_its_transition_state_from_the_bound_molecule": {"log10_prefactor_per_second_at_250_C": 12.5, "log10_rate_constant_per_second": {"r²SCAN+rVV10": [2.5, 4.4, 5.7, 6.7], "rev-vdW-DF2": [3.1, 4.9, 6.1, 7.0], "optB88-vdW": [1.9, 3.9, 5.3, 6.3], "spread": [1.2, 1.0, 0.8, 0.7]}}, "log10_rate_per_site_per_second_if_it_were_the_only_reaction": {"r²SCAN+rVV10": [2.5, 4.1, 4.3, 4.3], "rev-vdW-DF2": [3.1, 4.3, 4.3, 4.3], "optB88-vdW": [1.9, 3.8, 4.3, 4.3], "spread": [1.2, 0.5, 0.0, 0.0]}}]}, "notes_on_the_results": {"doubts": ["In r²SCAN+rVV10 this slab is slightly lower with weak magnetic moments, which may be an artefact of the functional."]}, "run_times": ["placing of the adsorbate's starts, by geometry alone: 3 s on 4 vCPUs (AMD EPYC).", "relaxations with a learned potential, and not DFT, 2 runs (110 atoms): 2 to 34 s each on one shared H100.", "anneals by molecular dynamics, and relaxations with a learned potential, and not DFT, 3 runs (110 atoms): 15 to 56 s each on one shared H100.", "search for poses with the learned potential PET-MAD-S 1.6.0 and D3 (110 atoms): 1,573 s on 16 vCPUs (AMD EPYC).", "r²SCAN+rVV10 relaxation, with the learned potential PET-MAD choosing the steps, 7 runs (96 to 110 atoms): 397 to 2,415 s each on 16 vCPUs (AMD EPYC, Intel Xeon).", "a run of the DFT code that needed more memory, 6 runs (96 to 110 atoms): 3,546 to 14,375 s each on 16 vCPUs (AMD EPYC, Intel Xeon).", "r²SCAN+rVV10 single point, with a search for lower electronic states, 18 runs (96 to 110 atoms): 2,288 to 11,911 s each on 32 vCPUs (AMD EPYC, Intel Xeon).", "r²SCAN+rVV10 relaxation of a molecule in the DFT code, with the learned potential PET-MAD choosing the steps (14 atoms): 25 s on 8 vCPUs (AMD EPYC).", "r²SCAN+rVV10 single point of a molecule in the DFT code, with a search for lower electronic states (14 atoms): 47 s on 8 vCPUs (AMD EPYC).", "search for the step's paths with the learned potential PET-MAD and D3(BJ), 4 runs (110 atoms): 1,532 to 4,105 s each on 16 vCPUs (AMD EPYC).", "r²SCAN+rVV10 search for saddles and their ends in the DFT code, with the learned potential PET-MAD choosing the steps, 3 runs (110 atoms): 5,442 to 55,843 s each on 32 vCPUs (AMD EPYC, Intel Xeon).", "r²SCAN+rVV10 single point, with a search for lower electronic states, 2 runs (110 atoms): 6,473 to 11,511 s each on 16 vCPUs (AMD EPYC, Intel Xeon).", "r²SCAN+rVV10 relaxation, with the learned potential PET-MAD choosing the steps, 2 runs (110 atoms): 2,406 to 2,496 s each on 32 vCPUs (AMD EPYC).", "rev-vdW-DF2 single point of a molecule in the DFT code, with a search for lower electronic states (14 atoms): 17 s on 8 vCPUs (AMD EPYC).", "optB88-vdW single point of a molecule in the DFT code, with a search for lower electronic states (14 atoms): 16 s on 8 vCPUs (AMD EPYC).", "RPBE single point of a molecule in the DFT code, with a search for lower electronic states (14 atoms): 9 s on 8 vCPUs (AMD EPYC).", "rev-vdW-DF2 single point, with a search for lower electronic states, 3 runs (96 to 110 atoms): 241 to 595 s each on 32 vCPUs (AMD EPYC, Intel Xeon).", "optB88-vdW single point, with a search for lower electronic states, 3 runs (96 to 110 atoms): 283 to 893 s each on 32 vCPUs (AMD EPYC, Intel Xeon).", "RPBE single point, with a search for lower electronic states, 3 runs (96 to 110 atoms): 268 to 733 s each on 32 vCPUs (AMD EPYC, Intel Xeon).", "rev-vdW-DF2 single points on 6 structures in the DFT code, with a search for lower electronic states (110 atoms): 1,642 s on 32 vCPUs (AMD EPYC).", "optB88-vdW single points on 6 structures in the DFT code, with a search for lower electronic states (110 atoms): 2,239 s on 32 vCPUs (Intel Xeon).", "RPBE single points on 6 structures in the DFT code, with a search for lower electronic states (110 atoms): 2,080 s on 32 vCPUs (AMD EPYC).", "rev-vdW-DF2 single points on 3 structures in the DFT code, with a search for lower electronic states (110 atoms): 1,056 s on 32 vCPUs (Intel Xeon).", "optB88-vdW single points on 3 structures in the DFT code, with a search for lower electronic states (110 atoms): 854 s on 32 vCPUs (AMD EPYC).", "RPBE single points on 3 structures in the DFT code, with a search for lower electronic states (110 atoms): 1,125 s on 32 vCPUs (AMD EPYC).", "r²SCAN+rVV10 force constants by finite differences in the DFT code (110 atoms): 6,242 s on 16 vCPUs (AMD EPYC).", "r²SCAN+rVV10 force constants by finite differences in the DFT code (14 atoms): 442 s on 8 vCPUs (AMD EPYC).", "r²SCAN+rVV10 force constants by finite differences in the DFT code, 2 runs (110 atoms): 8,001 to 9,128 s each on 32 vCPUs (AMD EPYC, Intel Xeon)."]}